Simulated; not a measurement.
{"formula": "MnTl2SnPo4", "space_group": "I-42m", "property": "Mössbauer parameters", "of": {"nucleus": "119Sn"}, "method": {"name": "r²SCAN+rVV10", "program": "dft", "known_error": "In our tests its isomer shifts missed 27 measured ones by 0.12 mm/s on average, and its splittings were typically a quarter off, and too large for tin(II)."}, "notes": ["The parameters are for atoms at rest. Velocities are for the γ ray of 23.87 keV. The splitting has the sign of eQVzz, for the excited level's tabulated quadrupole moment Q of −132 mb (Stone, IAEA, INDC(NDS)-0833, 2021).", "The hyperfine field rests on the calculated magnetic order, leaves out its orbital and dipolar parts, and isn't given as a value. At Sb in Pd₂MnSb it was 15% too large (Phys. Rev. C 13, OSTI 7362589).", "The isomer shift is against CaSnO₃ or SnO₂, from the density at the nucleus by a straight line that is fitted to the measured shifts of 27 sites. How well it ranks similar crystals hasn't been tested.", "Spin–orbit coupling is left out, which can move the gradients at and beside Tl, Sn and Po. In our tests it moved some heavy elements' by next to nothing, and Bi's in Bi₂Se₃ by over half.", "The gradients are those of the magnetic state, whose order, uneven filling of the orbitals or slight distortion can give a site a gradient or an asymmetry that the structure's symmetry forbids.", "The remaining notes are on the crystal's structure and ground state.", "Nearly all the compounds of Po from which the hull is built are copies of like elements' compounds, so a missing competing phase is likelier than usual.", "The ground state's band edges weren't searched for again with spin–orbit coupling, so its gap with that may be too wide. The ground state's two gaps alone don't show whether spin–orbit coupling has inverted the bands.", "Without spin–orbit coupling, the gap in r²SCAN+rVV10 of a compound of Pb, Bi or Po can be far wider than the real one, as it is in PbTe and Bi₂Te₃.", "With spin–orbit coupling a gap in r²SCAN+rVV10 is usually too narrow, unless the bands are inverted, so it needn't be nearer the real one than the gap without.", "r²SCAN+rVV10 can choose the wrong magnetic order, or give one to a crystal that really has none."], "structure": {"cell": {"a": 8.683, "c": 7.166}, "sites": [["Mn", "2a", 0, 0, 0], ["Tl", "4c", 0, 0.5, 0], ["Sn", "2b", 0, 0, 0.5], ["Po", "8i", 0.1826, 0.1826, 0.2472]], "relaxed_in": "r²SCAN+rVV10", "starting_structure": "a calculated one, made by putting other elements into a structure from the Materials Project or the Crystallography Open Database, with its cell estimated from like compounds, by learned potentials and a fit to DFT's volumes"}, "values": {"sites": {"Sn": {"isomer_shift_mm_per_s": 2.06, "quadrupole_splitting_mm_per_s": -0.1, "Vzz_1e21_V_per_m2": 1.22, "asymmetry": 0, "Vzz_axis": "along c", "contact_hyperfine_field_T": null}}}, "ground_state": {"method": "r²SCAN+rVV10", "program": "dft", "energy_above_hull_meV_per_atom": 0, "magnetic_order": "antiferromagnetic"}, "notes_on_the_results": {"notes": ["At Sn the calculation gives a contact hyperfine field of size 2.0 T.", "By Löwdin's projections, Sn's valence shell holds 1.46 s and 2.34 p electrons, of which the p orbital along the axis of Vzz holds 0.79 electrons, and the two across it 0.78 each on average. These counts move charge from anions to cations, so they compare only between sites with like neighbours, and to about 0.03 electron. In our tests an imbalance of under 0.2 electron followed the gradient poorly. In a few test crystals an s electron was worth about +3.6 mm/s of shift, and a p electron −0.4."]}, "run_times": {"this_property": ["r²SCAN+rVV10 single point with electric field gradients (16 atoms, 72 k-points, spin-polarised): 34 s on 16 vCPUs (Intel Xeon).", "r²SCAN+rVV10 single point (16 atoms, 72 k-points, spin-polarised): 46 s on 16 vCPUs (Intel Xeon).", "Together these used 21 vCPU-minutes."]}}